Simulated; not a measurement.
{"formula": "Sc6Co2Si", "space_group": "Immm", "property": "magnetic ground state among collinear orders", "method": {"name": "r²SCAN", "program": "dft", "known_error": "On metals of V to Ni other than oxides and halides in our tests, it told rightly whether a magnet has a net moment or is an antiferromagnet in 82 of 96, made strong magnets' net moments 14% too large on average, and gave moments to 13 of 22 that have no magnetic order. Its competing phases and elements may have used any of our builds. Put on one zero, their energies agreed within 0.13 meV per atom in nine of ten, but about one magnetic run in fifty ended in another state."}, "notes": ["r²SCAN puts the magnetic metals Cr, Fe and Co too low in energy beside many of their compounds, so one that has been made can seem unstable, most of all where that element is among its competing phases."], "structure": {"cell": {"a": 8.692, "b": 8.708, "c": 9.04}, "sites": [["Sc", "8l", 0, 0.3001, 0.2386], ["Sc", "8m", 0.1922, 0, 0.1738], ["Sc", "8n", 0.2771, 0.3183, 0], ["Co", "4g", 0, 0.1626, 0], ["Co", "4i", 0, 0, 0.3798], ["Si", "2b", 0, 0.5, 0.5], ["Si", "2d", 0.5, 0, 0.5]], "relaxed_in": "r²SCAN", "starting_structure": "a calculated one from the Alexandria database"}, "values": {"magnetic_order": "none", "kind_of_order_is_decided_in_this_method": true, "net_moment_μB_per_formula_unit": 0.0}, "ground_state": {"method": "r²SCAN", "program": "dft", "energy_above_hull_meV_per_atom": 37}, "notes_on_the_results": {"notes": ["No lower state came from starting with parallel or opposed spins."]}}